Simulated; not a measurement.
{"formula": "CaUO2(SeO3)2", "space_group": "P-1", "property": "relaxed structure and formation energy", "method": {"name": "r²SCAN", "program": "dft", "known_error": "On compounds of Pa to Cm in our tests, with or without rVV10, it missed over 50 measured formation enthalpies by 0.07 to 0.08 eV per atom and 147 volumes by 2.2% on average."}, "notes": ["A learned potential took the relaxation's first steps, and DFT finished it. No distortion of lower symmetry was looked for, except any that an order of spins or orbitals brings, so the crystal may be unstable against one.", "The values with spin–orbit coupling rest on a further run, with no atom moved. All the others leave it out. With Pa to Cm we haven't tested the coupling's effect on the formation energy against measurement, and it can differ much between functionals and between programs.", "The hull is built from a list of measured and predicted phases of these elements, in the same method. Most of those were relaxed by a learned potential and then loosely by DFT, which in a few left the potential's cell as it was.", "In our tests the cohesive energies of Th to Cm missed by up to 1 eV per atom.", "A label such as Se1 counts that element's sites, in the structure's order.", "The formation energy is relative to fcc Ca, α-U, trigonal Se and O₂ molecules.", "Our list of phases has no other structure of this formula, so none was compared.", "Uranium has no stable isotope, so this crystal is radioactive.", "Where empty 5f levels set the gap, that in r²SCAN can be far narrower than a hybrid functional's, and we haven't tested it against measurement.", "With spin–orbit coupling a gap in r²SCAN is usually too narrow, so it needn't be nearer the real one than the gap without."], "values": {"formation_energy_eV_per_atom": -2.167, "energy_above_hull_meV_per_atom": 0, "cohesive_energy_eV_per_atom": 5.11, "band_gap_eV": 2.19, "gap_is_direct": true, "least_direct_gap_eV": 2.19, "density_g_per_cm3": 5.08, "volume_Å3_per_atom": 15.36, "magnetic_order": "none", "formation_energy_with_spin_orbit_eV_per_atom": -2.174, "band_gap_with_spin_orbit_eV": 2.0, "least_direct_gap_with_spin_orbit_eV": 2.02, "dimensions_of_bonding": 3, "is_polar": false, "nearest_neighbours_Å": {"Se–O": 1.67, "U–O": 1.78, "Ca–O": 2.33}, "neighbours": {"Ca": "8 O at 2.33 to 2.86 Å", "U": "7 O (2 at 1.78 to 1.81 and 5 at 2.29 to 2.58 Å, the nearest two 177° apart)", "Se1 and Se2": "3 O at 1.67 to 1.78 Å [SeO₃ trigonal pyramid]", "O1": "1 U at 1.78 Å", "O2": "1 Se at 1.78 Å, 1 U at 2.29 Å and 2 Ca at 2.63 and 2.86 Å", "O3": "1 Se at 1.71 Å, 1 U at 2.43 Å and 1 Ca at 2.46 Å", "O4 and O8": "1 Se at 1.67 to 1.68 Å and 2 Ca at 2.33 to 2.41 Å", "O5": "1 Se at 1.69 Å and 1 U at 2.30 Å", "O6": "1 U at 1.81 Å and 1 Ca at 2.49 Å", "O7": "1 Se at 1.73 Å and 2 U at 2.39 and 2.58 Å"}, "shortest_distances_of_other_pairs_Å": {"Ca–Ca": 3.81}, "lowest_mixture_of_other_formulas": [{"formula": "UO2(SeO3)", "space_group": "P2_1/m", "share_of_atoms": 0.467, "formation_energy_eV_per_atom": -2.212, "structure_is_from": "the Materials Project"}, {"formula": "Ca2(Se2O5)(SeO3)", "space_group": "P-1", "share_of_atoms": 0.433, "formation_energy_eV_per_atom": -1.759, "structure_is_from": "the Materials Project"}, {"formula": "CaUO4", "space_group": "R-3m", "share_of_atoms": 0.1, "formation_energy_eV_per_atom": -3.479, "structure_is_from": "the Materials Project"}], "energy_above_that_mixture_meV_per_atom": -24}, "structure": {"cell": {"a": 5.568, "b": 6.671, "c": 11.058, "alpha": 103.59, "beta": 93.37, "gamma": 110.81}, "sites": [["Ca", "2i", 0.1712, 0.2474, 0.4368], ["U", "2i", 0.3332, 0.7391, 0.8317], ["Se", "2i", 0.1836, 0.1864, 0.8734], ["Se", "2i", 0.2373, 0.7047, 0.3521], ["O", "2i", 0.0527, 0.6503, 0.9055], ["O", "2i", 0.0572, 0.5184, 0.6489], ["O", "2i", 0.1725, 0.9798, 0.7456], ["O", "2i", 0.1779, 0.9031, 0.4558], ["O", "2i", 0.389, 0.4174, 0.8406], ["O", "2i", 0.3905, 0.1781, 0.2503], ["O", "2i", 0.3877, 0.1265, 0.9701], ["O", "2i", 0.4281, 0.6234, 0.4353]], "relaxed_in": "r²SCAN", "before_relaxation": {"source": "a calculated one from the Materials Project", "space_group": "P-1", "cell": {"a": 5.674, "b": 6.752, "c": 11.229, "alpha": 103.97, "beta": 93.63, "gamma": 110.73}, "sites": [["Ca", "2i", 0.1737, 0.2446, 0.4355], ["U", "2i", 0.3325, 0.7387, 0.8322], ["Se", "2i", 0.1884, 0.1889, 0.8751], ["Se", "2i", 0.2353, 0.703, 0.3527], ["O", "2i", 0.0542, 0.6505, 0.9068], ["O", "2i", 0.0599, 0.5208, 0.6511], ["O", "2i", 0.1708, 0.9771, 0.7472], ["O", "2i", 0.1738, 0.902, 0.4565], ["O", "2i", 0.3891, 0.4192, 0.8394], ["O", "2i", 0.3935, 0.1777, 0.2501], ["O", "2i", 0.3946, 0.1285, 0.9704], ["O", "2i", 0.4239, 0.6207, 0.4367]]}}, "notes_on_the_results": {"notes": ["Through its 8 O, Ca shares edges with 3 Ca, 1 U and 2 Se, and corners with 2 U and 3 Se. Through its 7 O, U shares edges with 1 Ca, 1 U and 1 Se, and corners with 2 Ca and 3 Se. Through its 3 O, Se1 shares an edge with 1 U, and corners with 1 Ca and 2 U. Through its 3 O, Se2 shares edges with 2 Ca, and corners with 2 Ca and 1 U.", "No moments survive from a start with parallel spins.", "The band gap is direct, at a point near k = (0.11, 0.33, −0.6). The conduction bands are as low at Γ, to within 0.01 eV. Here k is in the reciprocal axes of the conventional cell."]}, "run_times": {"relaxation_and_ground_state": ["The learned potential PET-OMat, first guess at the structure, which DFT may not use (24 atoms): 12 s on 4 vCPUs (AMD EPYC).", "r²SCAN single point, 2 runs (24 atoms): 34 s (18 k-points) and 76 s (24 k-points, spin-polarised) on 4 vCPUs (Intel Xeon).", "r²SCAN single point (24 atoms, 120 k-points): 17 s on 16 vCPUs (AMD EPYC).", "r²SCAN relaxation (24 atoms, 24 k-points, 10 steps): 3.5 min on 4 vCPUs (Intel Xeon 6975P-C).", "r²SCAN single point with band energies, 2 runs (24 atoms, 24 k-points): 35 s (bands at 39 k-points) and 58 s (bands at 132 k-points) on 4 vCPUs.", "r²SCAN+SOC single point with band energies, 2 runs (24 atoms, 18 k-points): 2.6 min (bands at 15 k-points) and 49 min (with a search for the band edges over many further k-points) on 16 vCPUs (Intel Xeon).", "Together these used 14 vCPU-hours."]}}